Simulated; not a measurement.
{"material": "amorphous SiO₂/largely crystalline HfO₂ with an oxide layer of 50% Gd and 50% Ge", "family": "dipole layers between amorphous silica and largely crystalline hafnia", "design": {"dopant": "Ge", "codopant": "Gd", "share": 50}, "added_cations_1e14_per_cm2": {"Gd": 3.63, "Ge": 3.63}, "method": "Learned potentials made this structure. NEP89 quenched the two films, and PET-MAD relaxed them, and then, with every mass set to 25 u, melted the middle of the stack at 5000 K, held it at 3200 K for 4.5 ps, cooled it to 1400 K in 9 ps and then to 100 K, and relaxed it. r²SCAN in VASP at 420 eV (PAW, Γ point, dipole correction) then relaxed it for up to 12 steps, towards 0.12 eV/Å. Atoms tagged 0 stayed where the potentials put them, and those tagged 2 moved as one body. A threshold shift is the vacuum step of a blank, which is the same stack with a layer of HfO₂, less this stack's. The learned potential is poor for open 4f shells, so it melted Y in place of Gd, and only the DFT relaxation tells the two apart. There Gd is trivalent, with its 4f electrons held in the core, so their levels are left out of the gap. Our DFT code has no PAW file of Eu, Gd or Yb with 4f in the core, so VASP calculated these cells. The undoped ones are our DFT code's.", "check_against_measurements": "This method missed its check: for six elements, differences between mean shifts were 0.32 V off, where 0.25 was allowed and predicting no change gives 0.44. That supports a large change's direction, and not its size. The other quantities are unchecked. Measured with Gd alone, in other stacks: about −0.35 V from a cap of unknown dose, though +0.11 V without the gate's silicon overlayer (Caraveo-Frescas et al., Applied Physics Letters, 2012). No measured shift was compared for Ge.", "limits": "There is no silicon channel, gate metal or fixed charge, and the layer was put at the interface by hand. The potentials have no explicit long-range electrostatics. PET-MAD's energies favour large dipoles more than r²SCAN's do, so it probably exaggerates differences between layers. The slab's free faces can set its gap. The melt's height is fixed by an assumed volume for each oxide, which the added thickness mostly repeats.", "note": "This is one small glass. Its step scatters from glass to glass by 0.6 to 1.2 V, depending on the layer, so only the mean of many is a prediction. A state's shares are of its weight inside VASP's PAW spheres, and another division would give other shares.", "zero_of_the_shifts": "The blank only adds HfO₂ to HfO₂, which should shift nothing, yet its vacuum step lies 0.26 ± 0.05 V from that of the stack with no layer, for an unknown cause. So the zero of these shifts is unsure by about that much, and those from the blank were mostly more negative than the measured ones.", "threshold_shift_of_all_cells_V": {"mean": -0.28, "standard_error": 0.069, "cells": 125, "mean_from_the_stack_with_no_layer": -0.024}, "r2SCAN": {"vacuum_step_hafnia_less_silica_eV": -0.836, "slab_gap_eV": 4.253, "highest_filled_state_shares": {"O": 0.93, "Si": 0.0, "Hf": 0.07, "Ge": 0.0, "Gd": 0.0}, "lowest_empty_state_shares": {"O": 0.36, "Si": 0.02, "Hf": 0.32, "Ge": 0.28, "Gd": 0.02}, "threshold_shift_V": -0.431, "largest_force_left_eV_per_angstrom": 0.623, "dopants": {"Gd": {"effective_coordination_number": 5.54, "oxygen_bond_angstrom": 2.338, "share_of_its_oxygens_on_Si": 0.67, "share_of_its_oxygens_on_Hf": 0.67}, "Ge": {"effective_coordination_number": 4.05, "oxygen_bond_angstrom": 1.776, "share_of_its_oxygens_on_Si": 0.62, "share_of_its_oxygens_on_Hf": 0.38}}, "Si_O_Si_bridges": 35, "oxygens_on_one_Si": 26, "O_O_bonds": 0}, "structure_from_the_learned_potentials": {"cell_angstrom": [10.5, 10.5, 29.0], "elements": "O O Si O O O O O O Si Si O Si Si Si O O O Si O O O Si O O O Si Si O O Si O O O Si O Si O O Si O O O O O Si O Si O Si Si O O Si Si Si O O O O O Si O O O O Si Si O O O O Hf O O Hf Hf O O Hf O O O Hf O O O O O O O O O Hf O O O Hf Hf O O Hf O Hf O O Hf O Hf O Hf O O O Hf O Hf Hf O O O O O Hf Hf O Hf Hf Hf Hf O O O O O O Hf O O O O Hf O O Ge O O O Gd O O Gd O O O O O O O O Ge O Gd Ge Ge Gd", "tags": "0111101110000010111110111110000101101110001000100110001101101110110101012112212111112221121122221122211112222121211112222211211211111122112222221111111111111111111111", "positions_angstrom": [[4.499, 5.243, 7.938], [1.99, 2.245, 9.429], [4.701, 3.75, 15.338], [0.853, 6.588, 13.352], [3.027, 6.014, 10.054], [5.368, 9.921, 7.768], [5.308, 5.224, 15.779], [8.83, 0.81, 9.786], [9.593, 9.112, 11.42], [0.792, 3.009, 8.588], [7.914, 2.068, 6.314], [8.447, 5.785, 8.447], [2.76, 0.124, 5.574], [0.438, 2.083, 5.803], [9.236, 6.23, 9.855], [2.792, 8.955, 5.16], [8.68, 8.685, 13.99], [10.134, 7.543, 9.443], [7.687, 7.452, 13.556], [0.041, 4.204, 13.441], [0.736, 10.048, 9.524], [0.823, 3.657, 5.419], [6.781, 7.574, 10.687], [5.961, 1.142, 9.753], [10.357, 7.775, 18.558], [7.21, 0.303, 11.958], [0.402, 1.254, 16.504], [3.788, 9.513, 7.961], [1.086, 4.467, 7.869], [6.609, 2.054, 5.309], [2.963, 7.455, 5.991], [5.346, 7.11, 9.958], [4.731, 3.863, 5.684], [7.635, 2.718, 11.064], [4.535, 5.712, 9.464], [4.02, 1.155, 5.155], [3.863, 0.72, 12.598], [2.404, 3.831, 11.815], [10.099, 5.521, 11.075], [8.201, 5.135, 6.99], [9.337, 1.757, 5.561], [6.716, 5.608, 6.421], [0.182, 0.359, 17.897], [8.079, 3.522, 7.018], [2.84, 0.066, 7.193], [6.01, 0.874, 8.183], [7.212, 8.921, 9.912], [5.057, 2.26, 5.841], [9.622, 5.495, 6.22], [9.167, 2.207, 10.595], [6.448, 1.579, 11.254], [3.342, 8.028, 7.468], [1.396, 0.926, 5.113], [5.08, 5.308, 6.408], [3.385, 4.943, 11.354], [5.295, 6.872, 15.591], [7.493, 1.018, 7.504], [3.429, 9.828, 9.543], [2.52, 0.866, 11.596], [1.676, 6.366, 6.008], [5.056, 1.737, 12.084], [10.151, 5.606, 12.767], [9.926, 3.148, 9.463], [4.261, 6.503, 5.61], [1.589, 8.288, 11.232], [1.959, 2.22, 19.153], [0.707, 5.04, 6.357], [0.314, 8.701, 10.402], [0.707, 1.94, 7.385], [3.128, 1.146, 13.972], [5.08, 1.998, 7.454], [3.244, 4.047, 14.654], [8.946, 4.787, 22.348], [4.927, 2.368, 19.365], [3.666, 6.06, 12.508], [3.695, 2.2, 23.453], [7.195, 2.201, 23.455], [5.788, 2.75, 14.716], [5.444, 6.149, 23.828], [1.559, 9.126, 18.488], [5.212, 10.168, 20.115], [7.526, 8.237, 18.942], [8.961, 5.615, 20.193], [0.376, 6.22, 19.82], [0.191, 8.924, 22.072], [8.947, 3.345, 23.877], [3.694, 8.923, 22.069], [8.692, 6.234, 13.219], [9.077, 5.607, 16.375], [3.698, 6.201, 21.87], [1.585, 8.637, 16.562], [4.266, 9.674, 12.671], [7.189, 8.922, 22.07], [8.939, 10.036, 22.355], [7.192, 6.203, 21.87], [8.94, 0.901, 23.827], [1.961, 5.045, 20.3], [8.899, 4.031, 17.701], [5.442, 10.039, 22.358], [7.199, 3.673, 22.061], [1.944, 3.342, 23.871], [0.175, 1.419, 19.77], [5.475, 5.023, 20.224], [0.04, 6.784, 16.714], [9.506, 2.87, 19.288], [0.195, 6.203, 21.868], [5.447, 4.789, 22.346], [5.443, 0.904, 23.834], [0.191, 7.446, 23.458], [7.226, 10.498, 17.841], [3.693, 7.447, 23.458], [9.107, 8.894, 16.706], [8.938, 8.591, 23.882], [3.868, 7.281, 14.864], [6.423, 1.443, 16.151], [3.423, 9.964, 18.191], [7.067, 6.45, 19.789], [0.193, 2.2, 23.452], [1.942, 6.147, 23.824], [3.697, 3.671, 22.06], [1.943, 0.9, 23.825], [0.19, 0.952, 21.868], [0.315, 5.139, 18.139], [5.51, 3.89, 18.34], [7.189, 7.447, 23.459], [1.984, 1.505, 16.349], [2.485, 5.926, 14.289], [1.942, 10.034, 22.353], [5.575, 9.229, 18.29], [3.703, 6.212, 19.782], [5.216, 7.514, 19.554], [7.185, 5.146, 18.32], [9.318, 10.198, 19.901], [2.17, 7.502, 19.493], [3.7, 0.952, 21.87], [1.942, 8.59, 23.88], [3.65, 0.944, 19.75], [4.408, 2.987, 16.778], [7.19, 0.953, 21.871], [0.195, 3.672, 22.058], [5.44, 8.594, 23.887], [1.946, 4.786, 22.346], [8.943, 6.149, 23.826], [5.445, 3.347, 23.873], [8.262, 10.031, 10.803], [3.755, 4.994, 18.212], [4.814, 4.533, 10.562], [6.631, 7.17, 14.725], [1.269, 2.502, 13.031], [5.359, 7.724, 16.94], [5.116, 10.484, 16.431], [3.604, 8.073, 11.456], [10.456, 0.35, 15.194], [1.81, 10.326, 20.231], [7.176, 2.887, 17.341], [1.602, 5.724, 16.067], [7.799, 0.63, 15.071], [10.178, 1.878, 11.776], [10.25, 2.732, 16.653], [6.663, 7.843, 12.287], [8.945, 9.873, 15.218], [7.837, 6.416, 10.635], [2.108, 3.694, 17.374], [8.611, 9.525, 18.406], [2.104, 0.558, 9.928], [3.14, 10.151, 15.695]]}, "structure_after_r2SCAN": {"cell_angstrom": [10.5, 10.5, 29.0], "elements": "O O Si O O O O O O Si Si O Si Si Si O O O Si O O O Si O O O Si Si O O Si O O O Si O Si O O Si O O O O O Si O Si O Si Si O O Si Si Si O O O O O Si O O O O Si Si O O O O Hf O O Hf Hf O O Hf O O O Hf O O O O O O O O O Hf O O O Hf Hf O O Hf O Hf O O Hf O Hf O Hf O O O Hf O Hf Hf O O O O O Hf Hf O Hf Hf Hf Hf O O O O O O Hf O O O O Hf O O Ge O O O Gd O O Gd O O O O O O O O Ge O Gd Ge Ge Gd", "tags": "0111101110000010111110111110000101101110001000100110001101101110110101012112212111112221121122221122211112222121211112222211211211111122112222221111111111111111111111", "positions_angstrom": [[4.499, 5.243, 7.938], [2.015, 2.252, 9.386], [3.807, 4.384, 15.174], [-0.108, 7.267, 13.299], [2.774, 6.06, 9.924], [5.368, 9.921, 7.768], [4.129, 5.957, 15.579], [8.83, 0.977, 9.859], [9.466, 9.235, 11.428], [0.792, 3.009, 8.588], [7.914, 2.068, 6.314], [8.447, 5.785, 8.447], [2.76, 0.124, 5.574], [0.438, 2.083, 5.803], [9.022, 6.427, 9.817], [2.792, 8.955, 5.16], [7.896, 8.927, 13.836], [10.038, 7.654, 9.484], [6.928, 7.684, 13.419], [-0.121, 4.854, 13.431], [0.689, 10.11, 9.555], [0.823, 3.657, 5.419], [6.456, 7.84, 10.441], [5.904, 1.21, 9.742], [9.296, 8.479, 18.338], [7.118, 0.49, 11.968], [-0.617, 1.814, 16.127], [3.788, 9.513, 7.961], [1.086, 4.467, 7.869], [6.609, 2.054, 5.309], [2.963, 7.455, 5.991], [5.079, 7.326, 9.699], [4.731, 3.863, 5.684], [7.498, 2.894, 10.99], [4.324, 5.852, 9.41], [4.02, 1.155, 5.155], [3.732, 0.973, 12.632], [2.18, 3.827, 11.625], [9.636, 5.684, 11.132], [8.201, 5.135, 6.99], [9.337, 1.757, 5.561], [6.716, 5.608, 6.421], [-0.732, 0.976, 17.584], [8.079, 3.522, 7.018], [2.84, 0.066, 7.193], [6.01, 0.874, 8.183], [7.045, 9.21, 9.849], [5.057, 2.26, 5.841], [9.622, 5.495, 6.22], [9.078, 2.406, 10.641], [6.333, 1.742, 11.226], [3.342, 8.028, 7.468], [1.396, 0.926, 5.113], [5.08, 5.308, 6.408], [3.08, 5.059, 11.281], [4.259, 7.557, 15.219], [7.493, 1.018, 7.504], [3.415, 9.858, 9.543], [2.424, 0.89, 11.602], [1.676, 6.366, 6.008], [4.94, 1.93, 12.042], [9.483, 6.03, 12.743], [9.956, 3.222, 9.498], [4.261, 6.503, 5.61], [1.488, 8.382, 11.311], [1.016, 2.801, 18.769], [0.707, 5.04, 6.357], [0.226, 8.806, 10.459], [0.707, 1.94, 7.385], [2.938, 1.52, 13.942], [5.08, 1.998, 7.454], [2.268, 4.447, 14.601], [7.938, 5.539, 22.077], [3.95, 3.018, 19.26], [3.045, 6.13, 12.519], [2.686, 2.952, 23.183], [6.186, 2.953, 23.185], [5.0, 3.527, 14.549], [4.436, 6.901, 23.558], [0.559, 9.782, 18.247], [4.238, 10.826, 19.839], [6.53, 8.859, 18.716], [7.956, 6.272, 19.939], [-0.635, 6.885, 19.558], [-0.818, 9.676, 21.801], [7.939, 4.097, 23.607], [2.686, 9.675, 21.798], [7.913, 6.408, 13.141], [8.189, 6.215, 16.058], [2.69, 6.953, 21.599], [0.607, 9.183, 16.359], [4.178, 9.966, 12.933], [6.181, 9.674, 21.8], [7.931, 10.788, 22.084], [6.184, 6.955, 21.599], [7.932, 1.653, 23.557], [0.948, 5.733, 20.047], [7.968, 4.658, 17.411], [4.434, 10.791, 22.087], [6.191, 4.425, 21.791], [0.935, 4.094, 23.601], [-0.787, 2.056, 19.462], [4.486, 5.719, 19.977], [-0.86, 7.422, 16.443], [8.599, 3.547, 18.996], [-0.813, 6.956, 21.598], [4.439, 5.541, 22.076], [4.435, 1.656, 23.564], [-0.817, 8.198, 23.187], [6.412, 11.068, 17.573], [2.685, 8.199, 23.187], [8.124, 9.352, 16.434], [7.93, 9.343, 23.612], [2.915, 7.93, 14.299], [5.497, 2.086, 15.945], [2.399, 10.52, 17.976], [6.068, 7.064, 19.513], [-0.815, 2.952, 23.181], [0.934, 6.899, 23.554], [2.689, 4.423, 21.789], [0.935, 1.652, 23.554], [-0.818, 1.704, 21.598], [-0.648, 5.834, 17.862], [4.564, 4.472, 18.191], [6.181, 8.199, 23.188], [0.936, 2.009, 15.686], [1.488, 6.333, 14.01], [0.934, 10.786, 22.082], [4.697, 9.918, 18.093], [2.684, 6.853, 19.495], [4.207, 8.107, 19.082], [6.225, 5.759, 18.051], [8.392, 10.857, 19.631], [1.136, 8.133, 19.223], [2.692, 1.704, 21.6], [0.934, 9.342, 23.61], [2.647, 1.582, 19.472], [3.572, 3.588, 16.603], [6.182, 1.705, 21.601], [-0.813, 4.424, 21.787], [4.432, 9.346, 23.616], [0.938, 5.538, 22.076], [7.935, 6.901, 23.556], [4.437, 4.099, 23.602], [8.17, 10.198, 10.816], [2.785, 5.544, 18.019], [4.639, 4.824, 10.662], [5.689, 7.58, 14.441], [1.07, 2.838, 13.192], [4.186, 8.678, 16.384], [4.148, 11.351, 16.599], [3.524, 8.251, 11.825], [9.186, 0.924, 14.942], [0.817, 11.013, 19.979], [6.282, 3.466, 17.156], [0.788, 6.401, 15.863], [6.452, 0.828, 14.741], [9.921, 2.215, 11.97], [9.289, 3.324, 16.375], [6.061, 7.991, 12.021], [7.825, 10.299, 14.942], [7.581, 6.759, 10.439], [1.168, 4.302, 17.003], [7.764, 10.023, 18.153], [2.103, 0.578, 9.919], [2.472, 10.422, 15.554]]}, "run_times": ["melt and quench of 2 cells with the learned potential PET-MAD, 64 runs (166 atoms): 2,104 to 4,694 s each on 4 vCPUs (AMD EPYC, Intel Xeon).", "r²SCAN relaxation in VASP, 128 runs (166 atoms): 551 to 18,823 s each on 16 vCPUs (AMD EPYC, Intel Xeon).", "HSE06 single point in VASP, 4 runs (166 atoms): 1,430 to 2,333 s each on 16 vCPUs (AMD EPYC, Intel Xeon)."]}